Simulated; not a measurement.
{"formula": "NaMgAs", "space_group": "P4/nmm", "property": "quasiparticle band gap", "method": {"name": "G₀W₀ from r²SCAN, without phonons or spin–orbit coupling, but for the values that name the coupling", "program": "dft", "known_error": "In our tests on 44 semiconductors without heavy atoms, none an oxide, G₀W₀ from r²SCAN missed the measured band gap by 0.15 eV on average, and was more often too wide."}, "notes": ["For the gap with spin–orbit coupling, each band edge is moved as the coupling moves it in r²SCAN.", "The DFT code gives the quasiparticle levels, and our own scripts extrapolate them in plane waves and k-points and interpolate them onto a denser mesh of k-points.", "Coordinates of k are in the reciprocal axes of the conventional cell."], "caution": "Some of these results are doubtful; see the notes after them.", "structure": {"origin_choice": 2, "cell": {"a": 4.393, "c": 7.111}, "sites": [["Na", "2c", 0.25, 0.25, 0.3674], ["Mg", "2a", 0.75, 0.25, 0], ["As", "2c", 0.25, 0.25, 0.7843]], "relaxed_in": "r²SCAN", "starting_structure": "a measured one from the Crystallography Open Database"}, "values": {"band_gap_eV": 2.3, "gap_type": "direct, or nearly so", "valence_top_at": "Γ", "conduction_bottom_at": "Γ", "least_direct_gap_eV": 2.3, "numerical_error_eV": 0.06, "quasiparticle_weight_at_valence_top": 0.76, "quasiparticle_weight_at_conduction_bottom": 0.79, "gap_between_the_same_states_in_r²SCAN_eV": 1.7, "gap_between_the_same_states_with_bare_exchange_eV": 6.6, "band_gap_with_spin_orbit_eV": 2.22, "least_direct_gap_with_spin_orbit_eV": 2.22}, "ground_state": {"method": "r²SCAN", "program": "dft", "energy_above_hull_meV_per_atom": 0, "band_gap_eV": 1.7, "magnetic_order": "none"}, "notes_on_the_results": {"notes": ["Other k-points, in another valley or along a flat band, lie so near an edge in energy that whether the gap is direct is too close to tell. Taken at face value, the valence band is 0.04 eV lower at a point near k = (0.25, 0, 0) than at Γ.", "On 64 k-points, with the screening and the empty bands cut off at 100 eV, G₀W₀'s gap is an unconverged 2.20 eV. Extrapolating the mesh, from 32 and 64 points, changes that by +0.03 eV. Extrapolating the basis, by runs with harder PAW files and cutoffs of up to 400 eV on a coarser mesh, and by a remainder that is fitted to higher cutoffs in small cells, changes it by +0.07 eV. The numerical error is about ±0.06 eV, mostly from the basis."]}, "run_times": {"this_property": ["G₀W₀@r²SCAN quasiparticle energies with their ground state, 5 runs (6 atoms): from 7 s (4 k-points, 346 bands, 100 eV screening cutoff) to 47 s (64 k-points, 346 bands, 100 eV screening cutoff) on 4 vCPUs (Intel Xeon), summing to 1.9 min.", "G₀W₀@r²SCAN quasiparticle energies with their ground state (6 atoms, 4 k-points, 2,527 bands, 400 eV screening cutoff): 17 s on 16 vCPUs (AMD EPYC).", "r²SCAN single point with band energies (6 atoms, 64 k-points, bands at 8 k-points): 4 s on 4 vCPUs (Intel Xeon 6975P-C).", "r²SCAN+SOC single point with band energies (6 atoms, 64 k-points, with a search for the band edges over many further k-points): 13 s on 4 vCPUs (Intel Xeon 6975P-C).", "Together these used 13 vCPU-minutes."]}}